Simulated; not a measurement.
{"step": "RuCl2* → RuCl* + Cl*", "face": "RuAl(100)", "about": "Part of a network of reactions for the thermal atomic layer deposition of RuAl on itself. The slab was cut from the crystal at rev-vdW-DF2's lattice (a = 2.993 Å), and is 8.8 Å thick, with its lowest 57% of atoms held and Al outermost. In rev-vdW-DF2 it had the lowest surface energy of 8 endings of 5 low-index faces that aren't polar, each in its smallest cell, at chemical potentials midway between those of the film's equilibria with its two neighbouring solids. In rev-vdW-DF2's tests of this slab with Cl, CO and an adatom, a finer k-mesh than the energies' moved an energy of adsorption by up to 0.02 eV (0.9%), a wider cell (where the site was the same) by 0.02 eV (0.9%), and more held layers by 0.02 eV (1.2%), where the percentages are of those energies' mean size.", "method": "Plane-wave PAW DFT in our DFT code. rev-vdW-DF2 made the structures and vibrations, from starts that learned potentials proposed, and r²SCAN+rVV10, optB88-vdW and RPBE are single points on those structures. optB88-vdW is close kin to rev-vdW-DF2, so their agreement shows little, and RPBE has no dispersion, so it binds large fragments too weakly. A star marks what is adsorbed. Each fragment is alone in its cell on a clean face, where a film that grows is crowded and rough. Energies are electronic, with no zero-point energy unless they say so. The slab is Al48Ru36, with its lowest 48 atoms held, in a cell of 1.07 nm² by 25 Å, with a dipole correction. Its k-mesh is 2×2 shifted for structures and 3×3 for energies, which are extrapolated from a Gaussian smearing of 0.2 eV. Each energy had a search for lower electronic states. rev-vdW-DF2's also tested for a magnet, and the other methods have spin only where it found one. Wavenumbers are with the slab held still, so by the reduced mass the stretch of a bond to one of its atoms is too low, by up to about half where that atom is much the lighter. Reactants and products are each at their lowest found, and apart, from runs that aren't among those timed here. Atoms count as bonded within 1.22 times the sum of their covalent radii plus 0.1 Å, and hollows of different stacking aren't told apart.", "search": "The learned potential PET-MAD began 18 scans and 40 guesses with the bonds half made, and refined the lowest, which it also tried at 24 other places. Another learned potential climbed from 32 copies of the lowest tops. DFT tried 4 of the lowest paths, and a lower one may exist. Moves between sites and conformers are taken to be faster than the step. One calculator jumped between all these structures, which is the likely cause of any warning on its trajectory's energy.", "known_errors": ["Against 15 barriers of small molecules on Ru, Rh, Ir and NiAl, derived from measurements (three are those of functionals that match molecular beams, one of them RPBE), the mean absolute error was 0.41 eV (46% of the mean size) in rev-vdW-DF2, 0.50 (55%) in r²SCAN+rVV10, 0.35 (39%) in optB88-vdW and 0.16 (18%) in RPBE. On average rev-vdW-DF2 put the 7 from the gas 0.56 eV (77%) too low, the 5 splittings on the surface 0.29 eV (31%) too low and the 3 recombinations 0.28 eV (22%) too high. In rev-vdW-DF2, 29 differences between them of over 0.2 eV (0.87 on average) were 58% off, and 86% had the right sign. So rev-vdW-DF2 missed our pass mark (0.2 eV and 25%, with differences under 50% off and 85% right in sign). RPBE met it. Trends between faces are barely tested. No measured case had a halogen, a precursor or a large ligand, or was on Mo or a silicide.", "In all 26 whole reactions that were checked against tabulated enthalpies (of metal halides, carbonyls and RuO₄), all four methods put the way from the gaseous precursor to the film too far uphill, by a mean 1.6 to 1.9 eV a molecule (47% to 57% of the mean size). Their spread doesn't show this error, and how it's shared among the steps is unknown.", "A random 162 steps were searched again on PET-MAD alone, about three times as hard and from another seed. In rev-vdW-DF2 its top was over 0.1 eV lower (about 14% of a typical barrier) in 24, and that much higher in 11. Only 10 of the lower ones were converged saddles that lead to the products, and those were at most 0.5 eV lower.", "As a test of the program alone, VASP made r²SCAN+rVV10 single points on the same structures for 1099 steps of smaller fragments without spin. Its barriers differed from our DFT code's by a mean 0.004 eV (0.6% of their mean size), and by at most 0.03."], "outcome": "The top is a saddle that was converged on DFT's forces, with a negative curvature along its mode. DFT relaxations from its two sides gave the structures before and after it. Those could stop at 0.05 eV/Å, so either may be a shelf and no true minimum.", "top_above_the_reactants_eV": {"rev-vdW-DF2": 0.31, "r²SCAN+rVV10": 0.48, "optB88-vdW": 0.27, "RPBE": 0.27, "range": "0.21 eV, 63% of their mean size (0.21 eV without RPBE)"}, "reaction_energy_eV": {"rev-vdW-DF2": -0.54, "r²SCAN+rVV10": -0.35, "optB88-vdW": -0.6, "RPBE": -0.8, "range": "0.45 eV, 79% of their mean size (0.25 eV without RPBE)", "signs": "agree"}, "rates": {"about": "By transition-state theory, at kT/h over the highest in free energy of the top and the two sides, with no tunnelling, diffusion or count of equivalent paths. Where two fragments meet, a constant is per site, and is to be multiplied by both coverages. The adsorbate's atoms vibrate harmonically on a rigid slab, with imaginary modes and those under 50 cm⁻¹ raised to that, which understates the entropy of what is loosely bound.", "°C": [200, 300, 400], "forward": {"rev-vdW-DF2_zero_point_change_to_the_top_eV": -0.02, "rev-vdW-DF2_prefactor_over_the_top_at_300_°C_per_s": "3.4e+12", "log10_rate_constant_per_s": {"rev-vdW-DF2": [9.3, 9.9, 10.3], "r²SCAN+rVV10": [7.6, 8.5, 9.1], "optB88-vdW": [9.8, 10.3, 10.7], "RPBE": [9.8, 10.3, 10.6], "range": [2.2, 1.8, 1.6], "range_without_RPBE": [2.2, 1.8, 1.6]}}, "backward": {"rev-vdW-DF2_zero_point_change_to_the_top_eV": -0.01, "rev-vdW-DF2_prefactor_over_the_top_at_300_°C_per_s": "1.3e+12", "log10_rate_constant_per_s": {"rev-vdW-DF2": [3.1, 4.7, 5.8], "r²SCAN+rVV10": [3.4, 4.9, 6.0], "optB88-vdW": [2.9, 4.5, 5.7], "RPBE": [0.7, 2.7, 4.1], "range": [2.7, 2.2, 1.9], "range_without_RPBE": [0.5, 0.4, 0.3]}}}, "in_rev-vdW-DF2": {"apart": {"RuCl2*": "Ru to 4 Al and 1 Ru; Cl to 1 Al (×2)", "RuCl*": "Ru to 4 Al and 1 Ru", "Cl*": "Cl to 1 Al"}, "along_the_path": {"before": {"eV_against_the_top_on_the_structures_mesh": -0.11, "parting_Ru1–Cl3_Å": 2.57, "bonded": "Ru to 4 Al and 1 Ru; Cl to 1 Al (×2)"}, "top": {"eV_against_the_top_on_the_structures_mesh": 0.0, "parting_Ru1–Cl3_Å": 3.13, "bonded": "Ru to 4 Al and 1 Ru; Cl to 1 Al (×2)"}, "after": {"eV_against_the_top_on_the_structures_mesh": -0.43, "parting_Ru1–Cl3_Å": 4.82, "bonded": "Ru to 4 Al and 1 Ru; Cl to 1 Al (×2)"}}, "at_the_top": {"bonds_to_the_slab_Å": {"Ru1–Al(s)": [2.41, 2.47, 2.48, 2.51], "Ru1–Ru(s)": [2.82], "Cl2–Al(s)": [2.37], "Cl3–Al(s)": [2.32]}, "own_bonds_Å": {"Ru1–Cl2": 2.48}, "bader_charge_e": -3.03, "bader_charges_e": {"Ru1": -1.49, "Cl2": -0.73, "Cl3": -0.81}, "work_function_eV": {"clean": 3.36, "with_it": 4.55}, "d_band_centre_of_the_bonded_atoms_when_clean_eV": -1.24, "largest_move_of_a_slab_atom_Å": 0.23, "wavenumbers_cm-1": "68i 59 69 105 119 122 178 223 252", "structure_Å": "Ru1 0.00 0.00 1.48; Cl2 0.36 -2.19 2.60; Cl3 -3.02 0.02 2.32; Ru(s) -0.08 -0.06 -1.33; Al(s) -0.50 2.01 0.15; Al(s) 1.98 0.32 0.15; Al(s) -2.13 -0.42 0.22; Al(s) 0.35 -2.12 0.23"}}, "run_times": ["a search for a fragment's poses with the learned potential PET-MAD (87 atoms): 421 s on 16 vCPUs (AMD EPYC).", "a search for a step's saddles with the learned potential PET-MAD (87 atoms): 478 s on 16 vCPUs (AMD EPYC).", "rev-vdW-DF2 search for a saddle and its ends in our DFT code, with the learned potential PET-MAD choosing the steps, 2 runs (87 atoms): 798 to 1,344 s each on 16 vCPUs (AMD EPYC).", "rev-vdW-DF2 relaxation of a slab in our DFT code (84 atoms): 28 s on 16 vCPUs (AMD EPYC).", "rev-vdW-DF2 single point on a slab in our DFT code, with a search for lower electronic states, 3 runs (84 to 87 atoms): 19 to 321 s each on 16 vCPUs (AMD EPYC).", "r²SCAN+rVV10 single point on a slab in our DFT code, with a search for lower electronic states, 2 runs (84 to 87 atoms): 89 to 154 s each on 16 vCPUs (AMD EPYC).", "optB88-vdW single point on a slab in our DFT code, with a search for lower electronic states, 2 runs (84 to 87 atoms): 42 to 61 s each on 16 vCPUs (AMD EPYC).", "RPBE single point on a slab in our DFT code, with a search for lower electronic states, 2 runs (84 to 87 atoms): 21 to 48 s each on 16 vCPUs (AMD EPYC).", "searches for saddles and their ends with a learned potential, and not DFT (87 atoms): 19 s on one shared H100.", "rev-vdW-DF2 force constants of an adsorbate by finite differences in our DFT code (87 atoms): 361 s on 16 vCPUs (AMD EPYC)."]}